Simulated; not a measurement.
{"formula": "Rb3RuO5", "space_group": "P3_121", "property": "band gap", "method": {"name": "HSE06, without phonons or spin–orbit coupling", "program": "dft", "known_error": "In our one test on a magnet of a 4d or 5d metal HSE06's gap was about 2 eV wider than the measured one, and in 44 magnetic insulators of 3d metals it missed by 0.7 eV on average."}, "notes": ["An atomic sphere holds only a third to three quarters of a 4d or 5d ion's spin.", "The remaining notes are on the crystal's structure and ground state.", "r²SCAN can choose the wrong magnetic order, or give one to a crystal that really has none."], "caution": "Some of these results are doubtful; see the notes after them.", "values": {"band_gap_eV": 1.68, "gap_type": "direct", "valence_top_at": "L", "conduction_bottom_at": "L", "least_direct_gap_eV": 1.68, "sizes_of_the_largest_moments_within_atomic_spheres_μB": {"Ru": 0.45, "O": 0.11}}, "structure": {"cell": {"a": 6.299, "c": 15.083}, "sites": [["Rb", "3a", 0.2842, 0, "1/3"], ["Rb", "6c", 0.0823, 0.3661, 0.9163], ["Ru", "3b", 0.3798, 0, "5/6"], ["O", "3b", 0.6591, 0, "5/6"], ["O", "6c", 0.1559, 0.8492, 0.9192], ["O", "6c", 0.2189, 0.7128, 0.7672]], "relaxed_in": "r²SCAN", "starting_structure": "a guess, made by putting other elements into another crystal's structure, and relaxing or resizing it with learned potentials"}, "ground_state": {"method": "r²SCAN", "program": "dft", "energy_above_hull_meV_per_atom": 0, "band_gap_eV": 0.33, "magnetic_order": "ferrimagnetic", "kind_of_order_is_decided_in_this_method": false}, "notes_on_the_results": {"notes": ["Both edges belong to the majority spin.", "The conduction bands are as low at M, to within 0.01 eV.", "HSE06 can hold up moments and open a false gap in a compound of a 4d or 5d metal that is really a metal, as many ruthenates and molybdates are.", "The remaining notes are on the crystal's structure and ground state.", "The magnetic order is undecided, since the lowest states are too close to rank with confidence.", "The ground state leaves out spin–orbit coupling, which is strong on Ru, and can change or remove the moments, and with them the order and any gap."]}, "run_times": {"this_property": ["HSE06 single point with band energies (27 atoms, 36 k-points, bands at 7 k-points, spin-polarised): 4.9 min on 32 vCPUs (Intel Xeon)."]}}